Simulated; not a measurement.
{"formula": "ZrPdSi", "space_group": "P2_1/m", "property": "optical response and colour of a metal", "method": {"name": "r²SCAN", "program": "dft", "known_error": "In our tests on 21 metals, its reflectance near 633 nm missed the measured one by 4 percentage points in the median, but by 19 to 28 in copper, TiN and AuAl₂, and in an earlier test by 38 in VN."}, "notes": ["The spectrum is that of independent particles, without local fields or spin–orbit coupling. The free electrons' damping isn't calculated, but taken as 0.1 eV. The transitions between bands are smeared by 0.1 eV, and their lifetimes, which would smooth peaks and dips, are left out.", "A reflectance is a flat surface's at normal incidence, and the colour is that of its mirror reflection in daylight. They and ε are means over polarisations. The film is free-standing and has that mean ε, and the sunlight is AM1.5G. The sphere is far smaller than the wavelength, and a value for a range is a mean over photon energy.", "The lowest plasmon is taken as the first energy at which ε₁ rises through zero with an ε₂ under 2, or under 5 if that zero is sharp. The strongest peak of energy loss can lie far higher. Over 8 eV ε₁ often grazes zero, so the plasmon can be many eV wide, and another zero could have counted. Its energy hasn't been tested against measurement."], "caution": "The crystal's structure or ground state is in some doubt; see the notes after the results.", "structure": {"cell": {"a": 6.625, "b": 3.93, "c": 11.355, "beta": 90.09}, "sites": [["Zr", "2e", 0.022, 0.25, 0.2078], ["Zr", "2e", 0.5269, 0.25, 0.1214], ["Zr", "2e", 0.6554, 0.25, 0.4217], ["Pd", "2e", 0.0074, 0.25, 0.5905], ["Pd", "2e", 0.1451, 0.25, 0.959], ["Pd", "2e", 0.6352, 0.25, 0.7051], ["Si", "2e", 0.2396, 0.25, 0.414], ["Si", "2e", 0.2693, 0.25, 0.7495], ["Si", "2e", 0.7598, 0.25, 0.9169]], "relaxed_in": "r²SCAN", "starting_structure": "a calculated one from the Alexandria database"}, "values": {"unscreened_plasma_energy_of_free_electrons_eV": 1.87, "least_unscreened_plasma_energy_over_polarisations_eV": 1.3, "polarisation_of_plasmon_and_onset": "in the direction in which the crystal conducts best", "lowest_plasmon_eV": 17.55, "interband_onset_eV": null, "reflectance_percent": {"450 nm": 49, "550 nm": 53, "633 nm": 54, "650 nm": 54}, "permittivity_at_633_nm": {"ε1": 9.1, "ε2": 26}, "interband_ε2": {"0.5 eV": 24, "0.75 eV": 23, "1 eV": 21, "1.25 eV": 22, "1.5 eV": 26, "2 eV": 26, "3 eV": 16, "5 eV": 8.4}, "colour_CIELAB": {"L*": 78, "a*": 0, "b*": 3, "C*": 3}, "sunlight_absorbed_by_an_opaque_piece_percent": 48, "daylight_through_a_10_nm_film_percent": 19, "width_of_hyperbolic_range_eV": 0.0, "absorption_of_a_small_sphere_in_water_um2_per_um3": {"400 to 700 nm": 12, "700 to 1350 nm": 3.5}, "mean_interband_ε2_from_800_to_2500_nm": 23}, "ground_state": {"method": "r²SCAN", "program": "dft", "energy_above_hull_meV_per_atom": 9, "magnetic_order": "none"}, "notes_on_the_results": {"notes": ["The free electrons' plasma energy is 1.87 eV (2.5 along b, 1.6 at 22° from c and 1.3 at 21° from a). The plasmon is given for light polarised in the direction in which the crystal conducts best. That polarisation's ε₁ first rises through zero at 0.56 eV, but with an ε₂ of 29 that is too damped to count as a plasmon. The lowest zero that is sharp, or has little loss, is the plasmon at 17.55 eV.", "Up to 8 eV, the mean ε₂ of the transitions between bands has a local peak of 27 at 1.6 eV. For light polarised in the direction in which the crystal conducts best, the ε₂ of the transitions between bands is already over 1 at 0.3 eV, the lowest energy that is looked at, so no onset is given. A clear window, in which it stays under 1 just above the plasmon, is looked for only where the plasmon lies under 5 eV.", "At 633 nm, depending on the polarisation, the reflectance runs from 51 to 56%, a contrast of 4 points by the unrounded values.", "The absorption of a small sphere of it in water has no strong, clear peak between 0.5 and 5 eV, but rises to 51 μm² per μm³ by 5 eV. The sphere's plasmon needs ε₁ near −3.5 and a small ε₂.", "From 3.16 eV to 4.73 eV, ε₁ is negative for one polarisation and positive for another, and that is the widest of several such stretches. But to count as hyperbolic it has to be larger in size than ε₂ in both, and no such range is 0.05 eV wide. Within that stretch it comes nearest at 3.72 eV, where ε is −1.9 + 12i at 18° from c and 1.8 + 12i along b.", "The remaining notes are on the crystal's structure and ground state.", "The crystal lies 9 meV per atom above another structure of this formula, one from the Materials Project in space group Pnma."]}, "run_times": {"this_property": ["r²SCAN single point with independent-particle optics (18 atoms, 192 k-points, 252 bands, k·p interpolation between the k-points): 2.1 min on 16 vCPUs (Intel Xeon)."]}}